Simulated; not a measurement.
{"material": "amorphous SiO₂/largely crystalline HfO₂ with an oxide layer of 75% Ac and 25% Mg", "family": "dipole layers between amorphous silica and largely crystalline hafnia", "design": {"dopant": "Mg", "codopant": "Ac", "share": 75}, "added_cations_1e14_per_cm2": {"Ac": 5.44, "Mg": 1.81}, "method": "Learned potentials made this structure. NEP89 quenched the two films, and PET-MAD relaxed them, and then, with every mass set to 25 u, melted the middle of the stack at 5000 K, held it at 3200 K for 4.5 ps, cooled it to 1400 K in 9 ps and then to 100 K, and relaxed it. r²SCAN at 500 eV (PAW, Γ point, dipole correction) then relaxed it for up to 12 steps, towards 0.12 eV/Å. Atoms tagged 0 stayed where the potentials put them, and those tagged 2 moved as one body. The undoped stacks' and crystalline oxides' values were calculated beforehand in the DFT code, with the same PAW files. A threshold shift is the vacuum step of a blank, which is the same stack with a layer of HfO₂, less this stack's.", "check_against_measurements": "This method missed its check: for six elements, differences between mean shifts were 0.32 V off, where 0.25 was allowed and predicting no change gives 0.44. That supports a large change's direction, and not its size. The other quantities are unchecked. No measured shift was compared for Ac.", "limits": "There is no silicon channel, gate metal or fixed charge, and the layer was put at the interface by hand. The potentials have no explicit long-range electrostatics. PET-MAD's energies favour large dipoles more than r²SCAN's do, so it probably exaggerates differences between layers. The slab's free faces can set its gap. The melt's height is fixed by an assumed volume for each oxide, which the added thickness mostly repeats.", "note": "This is one small glass. Its step scatters from glass to glass by 0.6 to 1.2 V, depending on the layer, so only the mean of many is a prediction. A state's shares are as the DFT code divides it among the atoms, and another division would give other shares.", "zero_of_the_shifts": "The blank only adds HfO₂ to HfO₂, which should shift nothing, yet its vacuum step lies 0.26 ± 0.05 V from that of the stack with no layer, for an unknown cause. So the zero of these shifts is unsure by about that much, and those from the blank were mostly more negative than the measured ones.", "threshold_shift_of_all_cells_V": {"mean": -0.437, "standard_error": 0.076, "cells": 127, "mean_from_the_stack_with_no_layer": -0.168}, "r2SCAN": {"vacuum_step_hafnia_less_silica_eV": 1.122, "slab_gap_eV": 2.132, "highest_filled_state_shares": {"Si": 0.0, "O": 0.94, "Hf": 0.05, "Ac": 0.0, "Mg": 0.0}, "lowest_empty_state_shares": {"Si": 0.41, "O": 0.58, "Hf": 0.0, "Ac": 0.0, "Mg": 0.0}, "threshold_shift_V": -2.974, "largest_force_left_eV_per_angstrom": 0.059, "dopants": {"Ac": {"effective_coordination_number": 6.04, "oxygen_bond_angstrom": 2.556, "share_of_its_oxygens_on_Si": 0.37, "share_of_its_oxygens_on_Hf": 0.83}, "Mg": {"effective_coordination_number": 4.27, "oxygen_bond_angstrom": 2.029, "share_of_its_oxygens_on_Si": 0.44, "share_of_its_oxygens_on_Hf": 0.89}}, "Si_O_Si_bridges": 40, "oxygens_on_one_Si": 15, "O_O_bonds": 0}, "structure_from_the_learned_potentials": {"cell_angstrom": [10.5, 10.5, 29.0], "elements": "Si Si Si O O O O O Si O O O O O O O O O Si O Si O O O Si O O O O O Si O Si O O Si Si O Si Si Si O O O Si O O O Si O O Si O Si Si O O O O O O O O Si O O O Si Si O Si Si Hf O O Hf Hf O Hf O O O O O O Hf O Hf O Hf Hf O O Hf Hf O O O O Hf O O Hf O O O O Hf Hf Hf O Hf O O O O O Hf O O O O O Hf O Hf Hf O Hf O O O Hf O Hf O O O O O Hf O O O O O Ac O Ac O Ac Ac Ac O O O Ac O O O Mg O Mg", "tags": "1010001100100101101101001010101101011000111101100110110100011001010110001221222122211212222212121222111211211122111121211121212211112222212111211111111111111111111", "positions_angstrom": [[5.562, 7.515, 11.246], [5.356, 6.507, 5.655], [5.463, 1.734, 9.001], [4.18, 5.397, 5.494], [1.628, 4.806, 5.422], [1.114, 8.47, 7.589], [4.588, 2.778, 9.916], [10.165, 2.691, 13.737], [8.049, 5.33, 5.867], [6.78, 2.412, 8.32], [5.904, 3.227, 13.082], [6.089, 2.103, 5.803], [2.906, 4.525, 7.718], [2.374, 3.404, 11.635], [0.042, 10.028, 5.79], [4.57, 4.499, 15.504], [4.115, 7.144, 11.883], [6.75, 5.894, 5.061], [2.394, 5.783, 8.557], [6.007, 9.005, 11.736], [1.043, 8.726, 5.997], [5.382, 7.806, 9.621], [2.514, 9.02, 5.437], [9.442, 9.755, 8.123], [0.789, 1.797, 9.256], [4.476, 9.098, 7.341], [4.036, 1.413, 11.984], [7.927, 3.803, 6.375], [6.666, 0.907, 12.342], [8.487, 1.21, 6.572], [0.216, 4.613, 10.184], [2.284, 1.433, 9.858], [0.017, 8.71, 8.747], [10.368, 4.624, 11.714], [3.513, 2.834, 5.781], [3.276, 2.375, 10.834], [9.829, 10.361, 11.046], [0.571, 7.324, 5.336], [4.574, 1.642, 6.154], [4.758, 7.742, 8.175], [8.232, 9.911, 16.608], [10.165, 1.277, 10.292], [5.938, 0.445, 9.857], [7.81, 2.069, 15.273], [0.358, 5.767, 5.775], [0.738, 3.398, 9.286], [0.363, 9.319, 10.224], [5.62, 6.753, 7.237], [9.351, 6.058, 8.301], [4.937, 1.342, 14.468], [9.255, 4.966, 9.469], [4.083, 9.208, 5.76], [1.422, 5.753, 9.79], [3.312, 7.344, 13.312], [9.804, 0.37, 6.994], [9.68, 7.396, 9.075], [4.896, 7.964, 5.036], [0.142, 5.61, 7.396], [4.504, 1.344, 7.759], [8.27, 10.001, 10.773], [2.183, 6.212, 13.596], [0.369, 1.413, 7.699], [4.37, 0.25, 5.336], [4.343, 6.063, 15.797], [9.456, 5.36, 5.04], [2.836, 8.87, 13.478], [3.315, 7.041, 8.341], [5.364, 1.712, 12.958], [6.726, 10.307, 11.142], [8.207, 6.273, 7.187], [3.06, 4.377, 6.095], [7.349, 2.369, 6.783], [6.163, 3.134, 15.323], [9.926, 5.163, 23.908], [6.429, 7.97, 23.964], [4.097, 10.497, 19.608], [1.179, 9.121, 23.532], [9.928, 10.413, 23.909], [8.177, 3.871, 23.537], [0.027, 5.232, 14.668], [1.178, 7.652, 22.142], [1.176, 5.127, 21.95], [2.926, 5.164, 23.904], [10.085, 1.196, 20.408], [2.858, 0.098, 17.998], [2.928, 1.288, 22.434], [7.03, 9.736, 15.576], [8.18, 9.12, 23.537], [6.425, 2.721, 23.964], [6.427, 1.284, 22.439], [1.177, 3.872, 23.532], [8.175, 2.4, 22.15], [8.45, 8.49, 17.446], [2.928, 6.538, 22.434], [8.288, 4.66, 19.922], [4.686, 10.377, 21.951], [7.844, 0.409, 17.873], [2.929, 7.974, 23.959], [4.683, 5.128, 21.952], [4.678, 3.871, 23.534], [3.336, 1.856, 20.253], [2.878, 6.217, 16.518], [1.017, 8.908, 20.28], [8.178, 7.65, 22.148], [3.065, 5.716, 20.341], [8.65, 2.963, 18.747], [8.177, 5.124, 21.954], [2.268, 5.663, 18.46], [10.061, 7.327, 18.087], [0.9, 10.228, 16.97], [4.68, 7.652, 22.146], [9.925, 1.285, 22.437], [2.947, 9.154, 20.401], [5.393, 9.391, 18.531], [2.05, 3.665, 18.903], [10.165, 4.409, 20.114], [8.177, 10.375, 21.954], [6.778, 2.058, 18.467], [6.427, 5.162, 23.911], [0.065, 9.61, 18.711], [6.746, 3.894, 17.2], [5.294, 1.747, 17.114], [1.176, 10.377, 21.95], [1.106, 4.121, 13.417], [9.931, 7.973, 23.96], [6.148, 5.576, 18.241], [4.681, 9.121, 23.535], [1.175, 2.4, 22.143], [0.199, 2.632, 19.31], [5.419, 6.765, 16.832], [6.199, 3.773, 19.775], [8.344, 5.806, 18.255], [6.429, 6.535, 22.438], [4.678, 2.402, 22.145], [9.927, 6.536, 22.436], [6.428, 10.411, 23.913], [2.929, 10.414, 23.903], [1.478, 7.403, 18.998], [2.926, 2.724, 23.958], [0.445, 5.6, 17.415], [4.065, 3.895, 20.22], [0.549, 1.868, 17.434], [9.928, 2.723, 23.961], [6.601, 6.426, 20.094], [4.274, 4.706, 18.352], [0.644, 8.233, 16.492], [7.825, 4.679, 12.553], [7.445, 4.68, 14.751], [4.809, 9.626, 16.176], [10.106, 10.481, 12.618], [1.945, 0.592, 13.369], [2.949, 2.543, 16.734], [9.308, 3.865, 16.207], [9.754, 7.591, 20.186], [2.257, 0.284, 15.585], [4.434, 7.12, 14.542], [7.523, 9.135, 19.734], [2.222, 2.93, 14.509], [6.209, 1.004, 20.118], [6.653, 6.403, 11.554], [1.197, 6.606, 15.456], [9.602, 10.458, 15.853], [9.087, 1.058, 14.174]]}, "structure_after_r2SCAN": {"cell_angstrom": [10.5, 10.5, 29.0], "elements": "Si Si Si O O O O O Si O O O O O O O O O Si O Si O O O Si O O O O O Si O Si O O Si Si O Si Si Si O O O Si O O O Si O O Si O Si Si O O O O O O O O Si O O O Si Si O Si Si Hf O O Hf Hf O Hf O O O O O O Hf O Hf O Hf Hf O O Hf Hf O O O O Hf O O Hf O O O O Hf Hf Hf O Hf O O O O O Hf O O O O O Hf O Hf Hf O Hf O O O Hf O Hf O O O O O Hf O O O O O Ac O Ac O Ac Ac Ac O O O Ac O O O Mg O Mg", "tags": "1010001100100101101101001010101101011000111101100110110100011001010110001221222122211212222212121222111211211122111121211121212211112222212111211111111111111111111", "positions_angstrom": [[5.681, 7.492, 11.179], [5.356, 6.507, 5.655], [5.484, 1.701, 8.994], [4.18, 5.397, 5.494], [1.628, 4.806, 5.422], [1.114, 8.47, 7.589], [4.643, 2.79, 9.858], [10.566, 2.437, 13.6], [8.049, 5.33, 5.867], [6.78, 2.412, 8.32], [6.046, 3.255, 13.003], [6.089, 2.103, 5.803], [2.906, 4.525, 7.718], [2.485, 3.562, 11.447], [0.042, 10.028, 5.79], [4.838, 4.415, 15.414], [4.251, 7.008, 11.762], [6.75, 5.894, 5.061], [2.465, 5.753, 8.633], [6.045, 8.993, 11.709], [1.043, 8.726, 5.997], [5.446, 7.846, 9.57], [2.514, 9.02, 5.437], [9.442, 9.755, 8.123], [0.811, 1.794, 9.26], [4.476, 9.098, 7.341], [4.087, 1.489, 11.953], [7.927, 3.803, 6.375], [6.701, 0.937, 12.202], [8.487, 1.21, 6.572], [0.241, 4.584, 10.176], [2.314, 1.451, 9.851], [0.017, 8.71, 8.747], [10.441, 4.548, 11.705], [3.513, 2.834, 5.781], [3.34, 2.414, 10.789], [9.844, 10.328, 11.021], [0.571, 7.324, 5.336], [4.574, 1.642, 6.154], [4.758, 7.742, 8.175], [8.534, 9.786, 16.492], [10.184, 1.262, 10.283], [5.946, 0.375, 9.776], [8.078, 2.032, 15.123], [0.358, 5.767, 5.775], [0.735, 3.394, 9.227], [0.409, 9.318, 10.19], [5.62, 6.753, 7.237], [9.351, 6.058, 8.301], [5.151, 1.318, 14.408], [9.279, 4.962, 9.464], [4.083, 9.208, 5.76], [1.423, 5.753, 9.79], [3.48, 7.232, 13.213], [9.804, 0.37, 6.994], [9.671, 7.403, 9.061], [4.896, 7.964, 5.036], [0.142, 5.61, 7.396], [4.504, 1.344, 7.759], [8.294, 9.977, 10.678], [2.376, 6.088, 13.502], [0.369, 1.413, 7.699], [4.37, 0.25, 5.336], [4.62, 5.98, 15.677], [9.456, 5.36, 5.04], [2.992, 8.752, 13.329], [3.315, 7.041, 8.341], [5.46, 1.765, 12.899], [6.758, 10.283, 11.084], [8.207, 6.273, 7.187], [3.06, 4.377, 6.095], [7.349, 2.369, 6.783], [6.412, 3.044, 15.272], [10.269, 5.032, 23.795], [6.772, 7.839, 23.85], [4.42, 10.355, 19.499], [1.522, 8.99, 23.419], [10.271, 10.282, 23.796], [8.519, 3.739, 23.424], [0.237, 5.101, 14.572], [1.521, 7.52, 22.029], [1.519, 4.996, 21.837], [3.269, 5.032, 23.79], [10.45, 1.088, 20.297], [3.166, -0.058, 17.908], [3.271, 1.156, 22.32], [7.347, 9.64, 15.437], [8.522, 8.989, 23.424], [6.767, 2.589, 23.851], [6.77, 1.153, 22.326], [1.52, 3.74, 23.419], [8.518, 2.268, 22.037], [8.773, 8.369, 17.322], [3.271, 6.406, 22.321], [8.6, 4.56, 19.804], [5.029, 10.245, 21.838], [8.146, 0.3, 17.742], [3.271, 7.842, 23.846], [5.026, 4.996, 21.839], [5.021, 3.74, 23.421], [3.67, 1.722, 20.147], [3.17, 6.142, 16.41], [1.369, 8.751, 20.173], [8.521, 7.519, 22.035], [3.397, 5.605, 20.24], [8.974, 2.838, 18.672], [8.52, 4.993, 21.84], [2.602, 5.554, 18.357], [10.385, 7.209, 17.979], [1.198, 10.11, 16.908], [5.023, 7.52, 22.032], [10.268, 1.154, 22.323], [3.297, 9.003, 20.307], [5.713, 9.272, 18.427], [2.39, 3.557, 18.809], [10.478, 4.32, 20.007], [8.52, 10.244, 21.841], [7.101, 1.935, 18.384], [6.77, 5.03, 23.798], [0.36, 9.46, 18.637], [7.054, 3.771, 17.131], [5.603, 1.653, 17.042], [1.519, 10.245, 21.837], [1.337, 4.007, 13.334], [10.274, 7.841, 23.847], [6.473, 5.494, 18.101], [5.024, 8.99, 23.421], [1.518, 2.269, 22.03], [0.534, 2.54, 19.216], [5.727, 6.673, 16.682], [6.513, 3.658, 19.67], [8.676, 5.667, 18.098], [6.772, 6.403, 22.324], [5.021, 2.27, 22.031], [10.27, 6.405, 22.322], [6.771, 10.28, 23.8], [3.272, 10.282, 23.789], [1.83, 7.304, 18.854], [3.268, 2.592, 23.845], [0.776, 5.485, 17.302], [4.401, 3.788, 20.101], [0.86, 1.738, 17.361], [10.271, 2.591, 23.848], [6.952, 6.298, 19.963], [4.603, 4.645, 18.25], [0.932, 8.117, 16.386], [7.985, 4.755, 12.558], [7.651, 4.642, 14.751], [5.085, 9.513, 16.072], [10.126, 10.356, 12.575], [2.039, 0.494, 13.324], [3.239, 2.412, 16.608], [9.542, 3.811, 16.189], [10.107, 7.417, 20.087], [2.534, 0.174, 15.5], [4.655, 7.019, 14.398], [7.891, 9.054, 19.636], [2.56, 2.861, 14.335], [6.564, 0.876, 20.031], [6.849, 6.452, 11.375], [1.441, 6.456, 15.385], [9.913, 10.351, 15.763], [9.311, 0.952, 14.126]]}, "run_times": ["melt and quench of 2 cells with the learned potential PET-MAD, 64 runs (163 atoms): 2,132 to 4,833 s each on 4 vCPUs (AMD EPYC, Intel Xeon).", "r²SCAN relaxation, 127 runs (163 atoms): 269 to 2,180 s each on 16 vCPUs (AMD EPYC, Intel Xeon).", "HSE06 single point, 4 runs (163 atoms): 701 to 1,604 s each on 16 vCPUs (AMD EPYC, Intel Xeon)."]}